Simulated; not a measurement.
{"formula": "K3Mn2F7", "space_group": "I4/mmm", "property": "electronic permittivity and Born charges", "method": {"name": "HSE06 perturbation theory, with the ions held, on the structure from r²SCAN+U (U = 1.7 eV on Mn), in its magnetic order and averaged over that order's domains", "program": "dft", "known_error": "In our tests of HSE06 on 15 magnetic insulators, beside four in which it gave no value or didn't finish, the electronic permittivity was typically 6% from the measured one, and no crystal's mean error was much over 10%, except in two compounds of Eu, whose values were 20 and 51% too high."}, "notes": ["The indices and the reflectance, at normal incidence, hold well below the gap and above the vibrations, and the polarisability is by Clausius and Mossotti's relation. A single permittivity is a mean over directions, and the single index and the reflectance follow from the mean electronic permittivity. The principal indices are listed lowest first, and the birefringence is their spread.", "Tensors have x along a and y in the plane of a and b, and a Born tensor is that of the atom at its site's listed position, with a row for each direction of the field. An element's sites are numbered in the structure's order.", "The structure's stability wasn't tested in HSE06.", "The remaining notes are on the crystal's structure and ground state.", "In our tests on five chlorides and bromides, the gap in r²SCAN with a U was up to 1.5 eV too narrow. We have tested no fluoride, whose gap may be several eV too narrow.", "r²SCAN+U can choose the wrong magnetic order, or give one to a crystal that really has none."], "structure": {"cell": {"a": 4.189, "c": 21.516}, "sites": [["K", "2a", 0, 0, 0], ["K", "4e", 0, 0, 0.1849], ["Mn", "4e", 0, 0, 0.4017], ["F", "2b", 0, 0, 0.5], ["F", "4e", 0, 0, 0.3046], ["F", "8g", 0, 0.5, 0.0962]], "relaxed_in": "r²SCAN+U (U = 1.7 eV on Mn)", "starting_structure": "a calculated one from the Materials Project"}, "values": {"electronic_permittivity": 2.07, "refractive_index": 1.44, "principal_refractive_indices": [1.436, 1.442, 1.442], "birefringence": 0.006, "reflectance_below_the_gap": 0.032, "electronic_polarisability_Å3_per_formula_unit": 11.9, "electronic_permittivity_tensor": [[2.08, 0, 0], [0, 2.08, 0], [0, 0, 2.06]], "born_charges_e": [{"site": "K1", "mean": 1.18, "tensor": [[1.2, 0, 0], [0, 1.2, 0], [0, 0, 1.14]]}, {"site": "K2", "mean": 1.18, "tensor": [[1.14, 0, 0], [0, 1.14, 0], [0, 0, 1.25]]}, {"site": "Mn", "mean": 2.28, "tensor": [[2.32, 0, 0], [0, 2.32, 0], [0, 0, 2.21]]}, {"site": "F1", "mean": -1.15, "tensor": [[-0.89, 0, 0], [0, -0.89, 0], [0, 0, -1.66]]}, {"site": "F2", "mean": -1.14, "tensor": [[-0.96, 0, 0], [0, -0.96, 0], [0, 0, -1.52]]}, {"site": "F3", "mean": -1.16, "tensor": [[-1.75, 0, 0], [0, -0.9, 0], [0, 0, -0.84]]}]}, "ground_state": {"method": "r²SCAN+U", "program": "dft", "energy_above_hull_meV_per_atom": 0, "magnetic_order": "antiferromagnetic"}, "run_times": {"this_property": ["HSE06 single point (24 atoms, 15 k-points, spin-polarised): 31 s on 16 vCPUs (AMD EPYC).", "HSE06 DFPT permittivity and Born charges with their ground state (24 atoms, 15 k-points, further k-points of its own for the field's response, spin-polarised): 3.3 min on 32 vCPUs (AMD EPYC).", "Together these used 1.9 vCPU-hours."]}}